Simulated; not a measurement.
{"formula": "Ta2O3(TeO3)2", "space_group": "P2_1/c", "property": "band gap under pressure", "method": {"name": "r²SCAN, from cells of slightly less and more volume with the shape and atoms relaxed, at 0 K", "program": "dft", "known_error": "In our tests of r²SCAN on nine mostly stiff crystals without moments, the gap's dE/d ln V was on average 1.0 eV from the measured one and its dE/dP 7 meV per GPa, though a soft crystal's error per GPa can be many times that."}, "notes": ["The slopes leave out spin–orbit coupling, which can change them.", "The remaining notes are on the crystal's structure and ground state.", "In a wide-gap oxide of Ti, V, Nb, Ta, Mo or W, the gap in r²SCAN is typically 0 to 15% below the measured edge of absorption, by our tests."], "structure": {"cell": {"a": 7.155, "b": 7.557, "c": 14.731, "beta": 102.78}, "sites": [["Ta", "4e", 0.0538, 0.2011, 0.9329], ["Ta", "4e", 0.3671, 0.0042, 0.5986], ["Te", "4e", 0.1292, 0.6367, 0.8162], ["Te", "4e", 0.461, 0.064, 0.8338], ["O", "2a", 0, 0, 0], ["O", "2d", 0.5, 0, 0.5], ["O", "4e", 0.0946, 0.5923, 0.6886], ["O", "4e", 0.1142, 0.0977, 0.3531], ["O", "4e", 0.1751, 0.6705, 0.0526], ["O", "4e", 0.2076, 0.196, 0.5439], ["O", "4e", 0.2771, 0.0487, 0.7202], ["O", "4e", 0.2845, 0.065, 0.9104], ["O", "4e", 0.3986, 0.657, 0.8327], ["O", "4e", 0.4803, 0.1914, 0.3284]], "relaxed_in": "r²SCAN", "starting_structure": "a measured one from the Crystallography Open Database"}, "values": {"gap_slope_with_pressure_meV_per_GPa": 39.0, "gap_slope_with_log_volume_eV": -2.04, "least_direct_gap_slope_with_log_volume_eV": -1.65, "hydrostatic_bulk_modulus_GPa": 52.2}, "ground_state": {"method": "r²SCAN", "program": "dft", "energy_above_hull_meV_per_atom": 0, "band_gap_eV": 3.77, "band_gap_with_spin_orbit_eV": 3.67, "magnetic_order": "none"}, "notes_on_the_results": {"notes": ["With 2% less and more volume (steps of 0.02 in ln V), and the shape and atoms relaxed, the pressure changes by +1.04 and −1.05 GPa, which is a bulk modulus of 52.2 GPa. Each 1% of volume changes a by 0.37%, b by 0.38% and c by 0.22%, and the angles too.", "The r²SCAN gap changes by +37 meV when squeezed and by −44 meV when stretched, so dE/d ln V is −2.04 eV and dE/dP is 39.0 meV per GPa.", "The least direct gap changes by +31 meV when squeezed and by −34 meV when stretched, so its dE/d ln V is −1.65 eV and its dE/dP is 31.5 meV per GPa."]}, "run_times": {"this_property": ["r²SCAN relaxation in a fixed cell, 9 runs (52 atoms, 48 k-points): from 48 s (3 steps) to 1.7 min (6 steps) on 16 vCPUs (AMD EPYC), summing to 10 min.", "r²SCAN single point with band energies, 3 runs (52 atoms, 18 k-points): from 16 s (bands at 27 k-points) to 30 s (bands at 28 k-points) on 16 vCPUs (AMD EPYC), summing to 74 s.", "Together these used 3.1 vCPU-hours."]}}